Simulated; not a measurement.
{"formula": "P2TeO6F2", "space_group": "P-3", "property": "electronic permittivity and Born charges", "method": {"name": "HSE06 perturbation theory, with the ions held, on the structure from r²SCAN+rVV10", "program": "dft", "known_error": "In our tests of HSE06 on 19 crystals without moments, the electronic permittivity was typically 2% from the measured one, and at worst 35% too low."}, "notes": ["The indices and the reflectance, at normal incidence, hold well below the gap and above the vibrations, and the polarisability is by Clausius and Mossotti's relation. A single permittivity is a mean over directions, and the single index and the reflectance follow from the mean electronic permittivity. The principal indices are listed lowest first, and the birefringence is their spread.", "Tensors have x along a and y in the plane of a and b, and a Born tensor is that of the atom at its site's listed position, with a row for each direction of the field.", "The structure's stability wasn't tested in HSE06.", "The values leave out spin–orbit coupling.", "The remaining notes are on the crystal's structure and ground state.", "The gap in r²SCAN+rVV10 is typically 20 to 30% too narrow, by our tests.", "With spin–orbit coupling a gap in r²SCAN+rVV10 is usually too narrow, so it needn't be nearer the real one than the gap without."], "values": {"electronic_permittivity": 2.91, "refractive_index": 1.71, "principal_refractive_indices": [1.58, 1.768, 1.768], "birefringence": 0.188, "reflectance_below_the_gap": 0.068, "electronic_polarisability_Å3_per_formula_unit": 14.4, "electronic_permittivity_tensor": [[3.12, 0, 0], [0, 3.12, 0], [0, 0, 2.5]], "born_charges_e": [{"site": "P", "mean": 4.22, "tensor": [[4.61, -1.34, 0], [1.34, 4.61, 0], [0, 0, 3.45]]}, {"site": "Te", "mean": 5.69, "tensor": [[6.5, 0.75, 0], [-0.75, 6.5, 0], [0, 0, 4.08]]}, {"site": "O", "mean": -2.01, "tensor": [[-1.08, 0.22, 0.1], [-0.29, -3.7, -1.47], [0.07, -0.97, -1.25]]}, {"site": "F", "mean": -1.04, "tensor": [[-0.69, 0.2, 0], [-0.2, -0.69, 0], [0, 0, -1.75]]}]}, "structure": {"cell": {"a": 5.115, "c": 6.821}, "sites": [["P", "2d", "1/3", "2/3", 0.2451], ["Te", "1a", 0, 0, 0], ["O", "6g", 0.0611, 0.3679, 0.1848], ["F", "2d", "1/3", "2/3", 0.4712]], "relaxed_in": "r²SCAN+rVV10", "starting_structure": "a calculated one from the Alexandria database"}, "ground_state": {"method": "r²SCAN+rVV10", "program": "dft", "energy_above_hull_meV_per_atom": 24, "magnetic_order": "none"}, "run_times": {"this_property": ["HSE06 single point (11 atoms, 18 k-points): 8 s on 16 vCPUs (AMD EPYC).", "HSE06 DFPT permittivity and Born charges with their ground state (11 atoms, 18 k-points, further k-points of its own for the field's response): 25 s on 16 vCPUs (AMD EPYC).", "Together these used 8.8 vCPU-minutes."]}}